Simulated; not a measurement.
{"series": "Permittivity and gap: Ruddlesden–Popper A₂TiO₄, as a (001) film at −2% biaxial strain", "what_changes": "A", "about": "These values are gathered from the members' own records, and the series may have further members that aren't given here. A pair of members is compared in the methods that have both. The methods disagree on it if two put it in opposite orders, each by more than any stated margin, and it's otherwise too close to tell if one is within that margin. Signs are counted likewise. A percentage is null where the mean size is within the margin. Agreement between methods doesn't show that they're right.", "quantities": [{"quantity": "1000 over the static permittivity normal to the film", "methods_and_checks": ["DFT in VASP at 0 K, in small ordered cells, from structures that the learned potential PET-MAD proposed. Each functional has its own relaxations. A ferroelectric cell's permittivity is that of one frozen domain. So a dopant or strain that makes it more polar can lower it here, and yet raise it at room temperature, by bringing the Curie point nearer. No such permittivity has a check against measurements. Of the checks against measurements that bear on such cells, r²SCAN+rVV10 passed 2 and missed 3, as the members' records say."], "members": [{"member": "Ba", "r²SCAN+rVV10": 45.8, "PBEsol": 43.0, "LDA": 45.7}, {"member": "Ca", "r²SCAN+rVV10": 52.0, "PBEsol": 50.1, "LDA": 53.7}, {"member": "Sr", "r²SCAN+rVV10": 45.7, "PBEsol": 43.1, "LDA": 46.3}], "agreement": {"margin": 0.6, "all methods": {"on_each_member's_sign": {"agree": 3, "disagree": 0}, "on_each_pair's_order": {"agree": 2, "disagree": 0, "too_close_to_tell": 1}}, "PBEsol against r²SCAN+rVV10": {"on_each_member's_sign": {"agree": 3, "disagree": 0}, "on_each_pair's_order": {"agree": 2, "disagree": 0, "too_close_to_tell": 1}, "mean_difference": -2.43, "mean_absolute_difference_as_percent_of_the_mean_size": 5.1, "mean_absolute_difference_in_changes_between_members_as_percent_of_their_mean_size": 14.3}, "LDA against r²SCAN+rVV10": {"on_each_member's_sign": {"agree": 3, "disagree": 0}, "on_each_pair's_order": {"agree": 2, "disagree": 0, "too_close_to_tell": 1}, "mean_difference": 0.733, "mean_absolute_difference_as_percent_of_the_mean_size": 1.7, "mean_absolute_difference_in_changes_between_members_as_percent_of_their_mean_size": 28.6}}}, {"quantity": "1000 over the mean static permittivity", "methods_and_checks": ["DFT in VASP at 0 K, in small ordered cells, from structures that the learned potential PET-MAD proposed. Each functional has its own relaxations. A ferroelectric cell's permittivity is that of one frozen domain. So a dopant or strain that makes it more polar can lower it here, and yet raise it at room temperature, by bringing the Curie point nearer. No such permittivity has a check against measurements. Of the checks against measurements that bear on such cells, r²SCAN+rVV10 passed 2 and missed 3, as the members' records say."], "members": [{"member": "Ba", "r²SCAN+rVV10": 14.4, "PBEsol": 15.2, "LDA": 21.4}, {"member": "Ca", "r²SCAN+rVV10": 19.3, "PBEsol": 19.2, "LDA": 22.3}, {"member": "Sr", "r²SCAN+rVV10": 28.4, "PBEsol": 25.2, "LDA": 28.3}], "agreement": {"margin": 0.4, "all methods": {"on_each_member's_sign": {"agree": 3, "disagree": 0}, "on_each_pair's_order": {"agree": 3, "disagree": 0}}, "PBEsol against r²SCAN+rVV10": {"on_each_member's_sign": {"agree": 3, "disagree": 0}, "on_each_pair's_order": {"agree": 3, "disagree": 0}, "mean_difference": -0.833, "mean_absolute_difference_as_percent_of_the_mean_size": 6.6, "mean_absolute_difference_in_changes_between_members_as_percent_of_their_mean_size": 28.6}, "LDA against r²SCAN+rVV10": {"on_each_member's_sign": {"agree": 3, "disagree": 0}, "on_each_pair's_order": {"agree": 3, "disagree": 0}, "mean_difference": 3.3, "mean_absolute_difference_as_percent_of_the_mean_size": 16.3, "mean_absolute_difference_in_changes_between_members_as_percent_of_their_mean_size": 50.7}}}, {"quantity": "the permittivity between fields of ±1 MV/cm normal to the film", "methods_and_checks": ["DFT in VASP at 0 K, in small ordered cells, from structures that the learned potential PET-MAD proposed. Each functional has its own relaxations. Of the checks against measurements that bear on such cells, r²SCAN+rVV10 passed none and missed 1, as the members' records say."], "members": [{"member": "Ba", "r²SCAN+rVV10": 21.8, "PBEsol": 23.2, "LDA": 21.9}, {"member": "Ca", "r²SCAN+rVV10": 19.3, "PBEsol": 19.9, "LDA": 18.6}, {"member": "Sr", "r²SCAN+rVV10": 21.8, "PBEsol": 23.2, "LDA": 21.5}], "agreement": {"margin": 0.7, "all methods": {"on_each_member's_sign": {"agree": 3, "disagree": 0}, "on_each_pair's_order": {"agree": 2, "disagree": 0, "too_close_to_tell": 1}}, "PBEsol against r²SCAN+rVV10": {"on_each_member's_sign": {"agree": 3, "disagree": 0}, "on_each_pair's_order": {"agree": 2, "disagree": 0, "too_close_to_tell": 1}, "mean_difference": 1.13, "mean_absolute_difference_as_percent_of_the_mean_size": 5.4, "mean_absolute_difference_in_changes_between_members_as_percent_of_their_mean_size": 32.0}, "LDA against r²SCAN+rVV10": {"on_each_member's_sign": {"agree": 3, "disagree": 0}, "on_each_pair's_order": {"agree": 2, "disagree": 0, "too_close_to_tell": 1}, "mean_difference": -0.3, "mean_absolute_difference_as_percent_of_the_mean_size": 1.7, "mean_absolute_difference_in_changes_between_members_as_percent_of_their_mean_size": 32.0}}}, {"quantity": "the gap, in eV", "methods_and_checks": ["DFT in VASP at 0 K, in small ordered cells, from structures that the learned potential PET-MAD proposed. Each functional has its own relaxations, but for the hybrids and any G₀W₀, which are on the r²SCAN+rVV10 structures. Of the checks against measurements that bear on such cells, HSE06 passed 1 and missed none, as the members' records say."], "members": [{"member": "Ba", "r²SCAN+rVV10": 2.3, "PBEsol": 1.86, "LDA": 1.83, "HSE06": 3.42, "dielectric-dependent hybrid": 3.61}, {"member": "Ca", "r²SCAN+rVV10": 3.0, "PBEsol": 2.59, "LDA": 2.63, "HSE06": 4.16, "dielectric-dependent hybrid": 4.39}, {"member": "Sr", "r²SCAN+rVV10": 2.57, "PBEsol": 2.12, "LDA": 2.12, "HSE06": 3.69, "dielectric-dependent hybrid": 3.95}], "agreement": {"margin": 0.02, "all methods": {"on_each_member's_sign": {"agree": 3, "disagree": 0}, "on_each_pair's_order": {"agree": 3, "disagree": 0}}, "PBEsol against r²SCAN+rVV10": {"on_each_member's_sign": {"agree": 3, "disagree": 0}, "on_each_pair's_order": {"agree": 3, "disagree": 0}, "mean_difference": -0.433, "mean_absolute_difference_as_percent_of_the_mean_size": 16.5, "mean_absolute_difference_in_changes_between_members_as_percent_of_their_mean_size": 5.7}, "LDA against r²SCAN+rVV10": {"on_each_member's_sign": {"agree": 3, "disagree": 0}, "on_each_pair's_order": {"agree": 3, "disagree": 0}, "mean_difference": -0.43, "mean_absolute_difference_as_percent_of_the_mean_size": 16.4, "mean_absolute_difference_in_changes_between_members_as_percent_of_their_mean_size": 14.3}, "HSE06 against r²SCAN+rVV10": {"on_each_member's_sign": {"agree": 3, "disagree": 0}, "on_each_pair's_order": {"agree": 3, "disagree": 0}, "mean_difference": 1.13, "mean_absolute_difference_as_percent_of_the_mean_size": 43.2, "mean_absolute_difference_in_changes_between_members_as_percent_of_their_mean_size": 5.7}, "dielectric-dependent hybrid against r²SCAN+rVV10": {"on_each_member's_sign": {"agree": 3, "disagree": 0}, "on_each_pair's_order": {"agree": 3, "disagree": 0}, "mean_difference": 1.36, "mean_absolute_difference_as_percent_of_the_mean_size": 51.8, "mean_absolute_difference_in_changes_between_members_as_percent_of_their_mean_size": 11.4}}}]}